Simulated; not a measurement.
{"formula": "Tl3Y3SnS8", "space_group": "R-3m", "property": "refractive index and optical absorption", "method": {"name": "r²SCAN+rVV10 by independent particles, moved to HSE06's gap, without excitons, local fields, phonons or spin–orbit coupling", "program": "dft", "known_error": "In our tests on 54 crystals with direct gaps over 1.2 eV, it missed the refractive index measured below the gap by 3% on average, while Abbe numbers were about a quarter too high, and absorption near the edge was often only half the measured."}, "notes": ["Coordinates of k are in the reciprocal axes of the conventional cell."], "caution": "Some of these results are doubtful; see the notes after them.", "values": {"refractive_index_at_long_wavelengths": 2.51, "electronic_permittivity": 6.31, "refractive_index_at_589_nm": 2.68, "refractive_index_at_589_nm_by_polarisation": {"across c": 2.67, "along c": 2.7}, "birefringence_at_long_wavelengths": 0.028, "birefringence_at_589_nm": 0.035, "abbe_number": null, "onset_of_direct_absorption_at_1_per_μm_eV": 1.71, "onset_above_band_gap_eV": 1.03, "onset_of_direct_absorption_at_10_per_μm_eV": 3.52, "direct_absorption_at_589_nm_per_μm": 0.76, "efficiency_of_an_ideal_solar_cell_0.5_μm_thick_by_direct_absorption_percent": 5.9}, "structure": {"cell": {"a": 7.863, "c": 22.67}, "sites": [["Tl", "9d", 0.5, 0, 0.5], ["Y", "9e", 0.5, 0, 0], ["Sn", "3a", 0, 0, 0], ["S", "6c", 0, 0, 0.2672], ["S", "18h", 0.158, 0.842, 0.0644]], "relaxed_in": "r²SCAN+rVV10", "starting_structure": "a calculated one from the Alexandria database"}, "ground_state": {"method": "r²SCAN+rVV10", "program": "dft", "energy_above_hull_meV_per_atom": 37, "magnetic_order": "none"}, "notes_on_the_results": {"notes": ["Every transition is moved up by 0.44 eV, which makes the least direct gap 0.71 eV, as in HSE06. The band gap in HSE06 is 0.68 eV, and without phonons nothing is absorbed between the two.", "The transition across r²SCAN+rVV10's least direct gap, at the zone-boundary point k = (0, 0, 1.5), is forbidden or nearly so: its Kane energy 2|p|²/m is under 0.01 eV. The first transition at that point whose mean Kane energy is 1 eV or more lies 1.96 eV higher.", "Direct absorption that is under 1 per μm, but can still matter in a thick piece, begins at the least direct gap of 0.71 eV.", "Some polarisation reaches 1 per μm at 1.70 eV, and at 2.81 eV all of them do, a spread of 1.12 eV. By axis, it is first reached at 1.70 eV across c and 2.81 eV along c. In between, the strongest absorption falls back to 0.97 per μm, at 2.16 eV.", "Up to 8 eV, the mean ε₂, smoothed by 0.1 eV, has a peak of 11 at 5.1 eV.", "Light of 589 nm lies above the direct gap, so the index there is the real part of a complex one, which we haven't tested and which can change fast with the wavelength. The mean index rises by 0.1715 from 656 to 486 nm, for an Abbe number of 9.8, which doesn't count, since the crystal absorbs at or near those wavelengths.", "Sunlight (AM1.5G) offers 61.1 mA/cm² above the band gap of 0.68 eV, of which a film 500 nm thick on a mirror, with no reflection at its front, absorbs 17.2. With only the radiative loss of a perfect absorber with that gap, a film's efficiency would be 5.9%. That is as uncertain as the absorption near the edge.", "The shift exceeds the gap that it corrects, so the strength of the absorption near the edge is uncertain. If p, d or f levels of Tl form a band edge, spin–orbit coupling mixes them, which can brighten a weak or forbidden transition, though not one that parity forbids, and can shrink the spread between polarisations.", "The onsets share the error of HSE06's gap. In our tests on 27 semiconductors to which it gave under 1 eV, HSE06 missed the measured gap by 0.2 eV on average.", "The remaining notes are on the crystal's structure and ground state.", "In r²SCAN+rVV10, a gap as narrow as this crystal's is often half the real one, or less."]}, "run_times": {"this_property": ["HSE06 single point (15 atoms, 50 k-points): 29 s on 16 vCPUs (Intel Xeon).", "HSE06 single point with band energies (15 atoms, 50 k-points, bands at 3 k-points): 66 s on 16 vCPUs (Intel Xeon).", "r²SCAN+rVV10 single point with independent-particle optics (15 atoms, 108 k-points, 155 bands, k·p interpolation between the k-points): 1.9 min on 4 vCPUs (Intel Xeon).", "r²SCAN+rVV10 single point with independent-particle optics (15 atoms, 108 k-points, 1 k-point for the optics, 35 empty bands): 52 s on 4 vCPUs (Intel Xeon).", "Together these used 36 vCPU-minutes."]}}